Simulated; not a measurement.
{"formula": "KV2O4(IO3)3", "space_group": "Ima2", "property": "an insulator's quasiparticle gap, with spin–orbit coupling", "method": {"name": "G₀W₀ with spin–orbit coupling, starting from the crystal as relaxed in r²SCAN", "program": "dft", "run_in": "G₀W₀ with spin–orbit coupling", "as_run": ["G₀W₀ from r²SCAN, by the DFT code, on the structure that r²SCAN relaxed in the DFT code, with the screening's full dependence on frequency and without phonons. Each band edge is then moved as spin–orbit coupling moves it in r²SCAN."], "by_quantity": ["band gap, least direct gap: G₀W₀ from r²SCAN, plus r²SCAN's shift by spin–orbit coupling"], "in_general": "One step of many-body perturbation theory corrects the band edges, usually r²SCAN's. With elements beyond Ni, each then moves as spin–orbit coupling moves it in r²SCAN. Excitons and phonons are left out. On 23 heavy-atom crystals it missed measured gaps by 0.2 eV on average and 0.9 at worst, mostly too wide. Beyond those, CsF's was 0.8 too narrow. Those tests extrapolated the basis, where this calculation takes the DFT code's correction for it, and their errors needn't hold where compact d or f levels form a band edge. The DFT code calculates the quasiparticle levels, and r²SCAN's with and without the coupling. Our own scripts extrapolate the first in k-points, apply the DFT code's correction for the incomplete basis, interpolate them onto the crystal's denser bands, and add the coupling's effect.", "caveats": ["No parameter was fitted to measurement, but r²SCAN is G₀W₀'s usual start here because it came nearest to measured gaps in tests, which may have included this crystal."]}, "notes": ["G₀W₀ from r²SCAN, by the DFT code, on the structure that r²SCAN relaxed in the DFT code, with the screening's full dependence on frequency and without phonons. Each band edge is then moved as spin–orbit coupling moves it in r²SCAN."], "caution": "Some of these results are doubtful; see the notes after them.", "values": {"band_gap_by_G₀W₀_plus_r²SCAN's_shift_by_spin–orbit_coupling_in_eV": 3.09, "least_direct_gap_by_G₀W₀_plus_r²SCAN's_shift_by_spin–orbit_coupling_in_eV": 3.09, "excess_of_the_least_direct_gap_over_the_band_gap_by_G₀W₀_plus_r²SCAN's_shift_by_spin–orbit_coupling_in_eV": 0}, "structure": {"cell": {"a": 13.806, "b": 10.267, "c": 8.093}, "sites": [["K", "4b", 0.25, 0.1064, 0.0047], ["V", "8c", 0.129, 0.017, 0.4594], ["I", "4b", 0.25, 0.7199, 0.2141], ["I", "8c", 0.0113, 0.2457, 0.2268], ["O", "4a", 0, 0, 0.5043], ["O", "4b", 0.25, 0.5191, 0.8795], ["O", "4b", 0.25, 0.6525, 0.4179], ["O", "8c", 0.0408, 0.1581, 0.9037], ["O", "8c", 0.1005, 0.11, 0.2551], ["O", "8c", 0.0973, 0.6597, 0.7982], ["O", "8c", 0.1496, 0.6175, 0.1309], ["O", "8c", 0.1531, 0.141, 0.5743]], "relaxed_in": "r²SCAN", "starting_structure": "a measured one from the Crystallography Open Database"}, "notes_on_the_results": {"notes": ["Band gap in G₀W₀, with spin–orbit coupling: 3.09 eV, direct, at the zone-boundary point k = (1, 0, 0). Other k-points, in another valley or along a flat band, lie so near an edge in energy that whether the gap is direct is too close to tell. Taken at face value, the valence band is 0.03 eV lower at the zone-boundary point k = (0.5, 0.5, 0) than at the zone-boundary point k = (1, 0, 0). Here k is in the reciprocal axes of the conventional cell. Without the coupling the band gap is 3.09 eV. The steps and the error that follow are of that gap.", "In r²SCAN, G₀W₀'s two edge states lie 1.85 eV apart. The quasiparticles' weights Z are 0.73 at the top and 0.70 at the bottom.", "Convergence: 9 k-points, with the screening and the empty bands cut off at 100 eV, give an unconverged 3.30 eV between the final edge states. Extrapolating the mesh, from 4 and 9 points, changes that by +0.01 eV. The DFT code's own correction for the incomplete basis, taken from two further runs on that finer mesh, one without it and one with it and with the program's own choice of bands and screening cutoff, changes those states' separation by −0.22 eV. An edge lies between the mesh's points, where the correction is interpolated. The numerical error is about ±0.25 eV, mostly from the basis. That error's share from the basis isn't measured for this crystal, but is taken as 40% of the correction, and at least 0.25 eV.", "The compact d levels of V converge very slowly with the basis in GW, so where they form a band edge, the gap rests on the DFT code's correction for that basis, and may be off by a few tenths of an eV. But its accuracy isn't established for V, where the error may be larger."], "on_the_method": {"caveats": ["The compact d levels of V converge very slowly with the basis in GW, so where they form a band edge, the gap rests on the DFT code's correction for that basis, and may be off by a few tenths of an eV. But its accuracy isn't established for V, where the error may be larger.", "An edge lies between the mesh's points, where the correction is interpolated. The numerical error is about ±0.25 eV, mostly from the basis. That error's share from the basis isn't measured for this crystal, but is taken as 40% of the correction, and at least 0.25 eV."], "uncertainty_of_the_calculation": {"band gap": "0.25 eV"}}}, "run_times": {"this_calculation": ["G₀W₀@r²SCAN quasiparticle energies with their ground state, 2 runs (38 atoms, 1,467 bands, 100 eV screening cutoff): 42 s (4 k-points) and 2.1 min (9 k-points) on 16 vCPUs (AMD EPYC).", "G₀W₀@r²SCAN quasiparticle energies without the basis correction, with their ground state (38 atoms, 9 k-points, 1,467 bands, 100 eV screening cutoff): 59 s on 16 vCPUs (Intel Xeon).", "G₀W₀@r²SCAN quasiparticle energies with the basis correction, with their ground state (38 atoms, 9 k-points, 897 bands, 100 eV screening cutoff): 68 s on 16 vCPUs (Intel Xeon).", "r²SCAN single point with band energies (38 atoms, 3×3×3 k-mesh, bands at 3 k-points): 31 s on 16 vCPUs (AMD EPYC).", "r²SCAN+SOC single point with band energies (38 atoms, 3×3×3 k-mesh, with a search for the band edges over many further k-points): 72 s on 16 vCPUs (AMD EPYC).", "Together these used 1.8 vCPU-hours."]}}